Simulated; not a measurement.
{"formula": "CaAg5Sn2", "space_group": "Immm", "property": "orbital make-up of the electronic states", "method": {"name": "r²SCAN, with Löwdin's projections of the states", "program": "our DFT code", "known_error": "In our tests on 61 crystals, our DFT code and VASP agreed within 0.05 eV on a centre and 1 point on a share nine times in ten, but another choice of orbitals often changes a share by 10 to 60% of itself, and typically moves a centre by 0.1 eV, or by 0.3 for an early metal's d and 0.7 for a metal's p."}, "notes": ["Our DFT code projects the states on free atoms' orbitals, made orthogonal by Löwdin's method, and our own script averages over energy, so counts and shares are approximate.", "A shell's centre is the mean energy of the middle 80% of its filled states, over all its element's atoms, and its marks are the means around their 10% and 90% points. Its count includes its share of the bonds, so a formally empty shell has one too.", "Energies are from the Fermi level, and states are counted down to −12 eV, or −17 for Sn 5s and Sn 5p. A shell may have gaps between its marks, so its centre is a mean and needn't be a level. Weight in a distant band can pull a mark far out, and the centre too.", "Densities of states are of both spins, and are converged to about 5%, except beside narrow peaks and in dips. Those at the Fermi level are averaged over about 0.1 eV, so beside a steep edge they take in its tail.", "The rest of the states lies in shells that aren't named, such as most elements' outer s, or in no orbital, as between the atoms. Most metals' empty p shells aren't projected on, so their neighbours' counts and shares take in part of that weight.", "The empty d shell of Ca is projected on for the shares, and not for the counts.", "The d shell of Ca is wide enough to take in part of the neighbours' states, so its weight at the Fermi level can be too high.", "These states are calculated without spin–orbit coupling, which would split Sn 5p.", "The remaining notes are on the crystal's structure and ground state.", "r²SCAN puts grey tin, the reference for Sn, about 0.1 eV per atom too far below white tin, the metal (against the real difference in Mehl et al., arXiv:2010.07168). So a metal's formation energy can be about 0.1 eV too high for each Sn atom, as our fit to measured intermetallics also finds, with a wide scatter. That changes its energy above the hull only where elemental Sn is a competing phase."], "structure": {"cell": {"a": 4.305, "b": 7.816, "c": 10.553}, "sites": [["Ca", "2a", 0, 0, 0], ["Ag", "2d", 0.5, 0, 0.5], ["Ag", "8l", 0, 0.1812, 0.3653], ["Sn", "4j", 0.5, 0, 0.2375]], "relaxed_in": "r²SCAN", "starting_structure": "a calculated one from the Alexandria database"}, "values": {"filled_shells": {"Ag 4d": {"electrons_per_atom": 9.8, "centre_eV": -4.95, "lower_mark_eV": -6.0, "upper_mark_eV": -3.9}, "Sn 5s": {"electrons_per_atom": 1.6, "centre_eV": -7.59, "lower_mark_eV": -9.1, "upper_mark_eV": -2.5}, "Sn 5p": {"electrons_per_atom": 3.4, "centre_eV": -2.63, "lower_mark_eV": -5.8, "upper_mark_eV": -0.5}}, "states_at_the_fermi_level_per_eV_per_atom": 0.37, "mean_states_per_eV_per_atom_in_ranges_from_the_fermi_level": {"−1.5 to 0 eV": 0.38, "−0.3 to 0 eV": 0.36, "0 to 0.3 eV": 0.35, "0 to 1.5 eV": 0.31}, "shares_at_the_fermi_level_percent": {"Sn 5p": 50, "Ca 3d": 12, "Ag 4d": 10, "Sn 5s": 3, "the rest": 25}, "states_at_the_fermi_level_per_eV_per_atom_of_its_element": {"Ca 3d": 0.36, "Ag 4d": 0.058, "Sn 5s": 0.043, "Sn 5p": 0.73}}, "ground_state": {"method": "r²SCAN", "program": "our DFT code", "energy_above_hull_meV_per_atom": 99, "magnetic_order": "none"}, "notes_on_the_results": {"notes": ["Within 1.5 eV of the Fermi level the density of states, per eV and atom and averaged over about 0.1 eV, is highest (0.46) at −0.85 eV. Within 1.5 eV of the Fermi level it is lowest (0.26) at +1.10 eV."]}, "run_times": {"this_property": ["Our DFT code, r²SCAN single point with density of states, 2 runs (8 atoms, 10×10×10 k-mesh, 17×17×17 k-mesh for the density of states): 43 to 73 s each on 16 vCPUs.", "Of these, the runs added for the analysis of the shells (methods run: r²SCAN) used 19 vCPU-minutes.", "Of these, the runs added for the analysis of the Fermi level (methods run: r²SCAN) used 11 vCPU-minutes.", "A calculation may also rest on runs that weren't added for it."]}}